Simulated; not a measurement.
{"formula": "CaGa2As2O7", "space_group": "R32", "property": "piezoelectric response", "method": {"name": "r²SCAN, from the Berry phases and stresses of strained cells, the Born charges and the vibrations at Γ, at 0 K", "program": "dft", "known_error": "In our tests of r²SCAN on three crystals like wurtzite, d₃₃ was 2 to 20% from the measured one, and a soft crystal's coefficients, or those whose electrons' and atoms' parts largely cancel, can be much further off."}, "notes": ["The coefficients are the independent ones of one domain, in Voigt's notation, with x along a and y in the plane of a and b. e is for a held strain, and d for a free crystal. Both change sign in the inverted crystal.", "The remaining notes are on the crystal's structure and ground state.", "The gap in r²SCAN is typically 20 to 30% too narrow, by our tests."], "caution": "Some of these results are doubtful; see the notes after them.", "structure": {"cell": {"a": 5.174, "c": 23.58}, "sites": [["Ca", "3a", 0, 0, 0], ["Ga", "6c", 0, 0, 0.425], ["As", "6c", 0, 0, 0.2317], ["O", "3b", 0, 0, 0.5], ["O", "18f", 0.0264, 0.3103, 0.2704]], "relaxed_in": "r²SCAN", "starting_structure": "a calculated one from the Open Quantum Materials Database"}, "values": {"largest_longitudinal_e_C_per_m2": 0.01, "largest_longitudinal_d_pC_per_N": 0.1, "largest_shear_d_pC_per_N": null, "size_of_hydrostatic_d_pC_per_N": 0.0, "largest_longitudinal_g_mV_m_per_N": 0.9, "largest_thickness_coupling_k2_percent": 0.0, "largest_shear_thickness_coupling_k2_percent": 0.0, "largest_clamped_film_e31f_C_per_m2": 0.06, "largest_harvesting_figure_GPa": 0.04, "e_C_per_m2": {"e11": 0.01, "e14": 0.05}, "d_pC_per_N": null, "elastic_constants_GPa": {"C11": 141, "C12": 76.7, "C13": 31.1, "C33": 101, "C44": 13.8, "C14": 5.9}}, "ground_state": {"method": "r²SCAN", "program": "dft", "energy_above_hull_meV_per_atom": 21, "magnetic_order": "none"}, "notes_on_the_results": {"notes": ["Strain coefficients, for a free crystal, as calculated but too unsure to count: d₁₁ = −0.1 and d₁₄ = 3.5 pC/N.", "The longitudinal e is largest in size along a, at +0.01 C/m². Of that, −0.45 comes from the electrons with the atoms held, and +0.46 from the atoms' shifts, to which the vibration at 563 cm⁻¹ (80% O and 10% As, by kinetic energy) gives +0.33.", "A plate's most nearly longitudinal thickness vibration has a coupling k² of under 0.1%, however the plate is cut. A shear thickness vibration's k² is under 0.1% in any cut.", "In a film that its substrate holds in the plane, the transverse coefficient e₃₁,f, which is the charge on its faces for a stretch in the plane, is up to 0.06 C/m² in size, with the film's normal along a. With that normal, e₃₁,f is −0.06 C/m² for a stretch along (x, y, z) = (0.00, 0.78, −0.63), against +0.03 for one across that. Of the −0.06, +0.42 comes from the electrons with the atoms held, and −0.48 from the atoms' shifts, to which the vibration at 620 cm⁻¹ (91% O, by kinetic energy) gives −0.28. The harvesting figure e₃₁,f²/ε is under 0.1 GPa.", "The strain coefficients d are too unsure to count one by one, since together they would change by more than a quarter with C₁₁, C₂₂, … C₆₆ each 1 GPa stiffer and the vibrations stiffer by their likely error. Most of that change comes from the vibrations, the lowest of which is at 47 cm⁻¹. So stiffened, the largest shear coefficient would be 2.1 pC/N. The largest longitudinal d is less sensitive, and is 0.1 pC/N in size, with the field along a. A plate's largest voltage coefficient g is less sensitive, and is 0.9 mV m/N in size, with the field along a. The crystal isn't polar, so an equal pressure on all sides gives no polarisation.", "No total e here reaches 0.1 C/m², and two programs' values can differ by 0.02 C/m², so e and the figures that follow from it are rough.", "Those oversensitive figures came out as follows: the largest shear coefficient 3.5 pC/N."]}, "run_times": {"this_property": ["r²SCAN DFPT Γ-point phonons, permittivity and Born charges with their ground state (12 atoms, 49 k-points, further k-points of its own for the field's response): 18 s on 16 vCPUs (AMD EPYC).", "r²SCAN single point with Berry-phase polarisation, 5 runs (12 atoms, 5×5×5 k-mesh): 22 to 37 s each on 4 vCPUs (Intel Xeon), summing to 2.8 min.", "Together these used 16 vCPU-minutes."]}}